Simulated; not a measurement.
{"formula": "TiPtGe", "space_group": "F-43m", "property": "large polarons", "method": {"name": "r²SCAN, by Fröhlich's model and Feynman's solution of it, from the band masses, the Born charges and the vibrations at Γ", "program": "dft", "known_error": "In our tests on six simple semiconductors and halides, the electrons' coupling lay within 20% of the value that follows from measurements in five (listed by Devreese, arXiv:cond-mat/0004497) and was half of it in CuCl (whose measured phonon we took from memory), and holes, edges of d or f bands and compounds of Pb, Bi or Po weren't tested."}, "notes": ["Spin–orbit coupling is left out. Where the edge is made of the p, d or f levels of Pt, it can change a mass severalfold, and the other values change with the mass.", "Masses are in electron masses, at the polar phonons' energy from each band edge, and α is the Fröhlich coupling. The model leaves out short-range forces, which can trap a carrier whatever its α.", "The remaining notes are on the crystal's structure and ground state.", "In an intermetallic compound, boride, carbide or silicide of a transition metal, the gap in r²SCAN can be too wide as well as too narrow.", "With spin–orbit coupling a gap in r²SCAN is usually too narrow, so it needn't be nearer the real one than the gap without."], "caution": "Some of these results are doubtful; see the notes after them.", "structure": {"cell": {"a": 5.947}, "sites": [["Ti", "4a", 0, 0, 0], ["Pt", "4c", 0.25, 0.25, 0.25], ["Ge", "4b", 0.5, 0.5, 0.5]], "relaxed_in": "r²SCAN", "starting_structure": "a calculated one from the Materials Project"}, "values": {"electron_frohlich_coupling": 0.209, "electron_polaron_binding_meV": 6.7, "electron_polaron_mass_m_e": 0.61, "hole_frohlich_coupling": 0.296, "hole_polaron_binding_meV": 9.5, "hole_polaron_mass_m_e": 1.2, "mean_longitudinal_polar_phonon_meV": 32}, "ground_state": {"method": "r²SCAN", "program": "dft", "energy_above_hull_meV_per_atom": 0, "magnetic_order": "none"}, "notes_on_the_results": {"notes": ["ε∞ is 17.44 and ε₀ is 22.5, and 1/ε∞ − 1/ε₀, as a mean over directions, is 0.0128. The longitudinal polar modes that screen most lie between 25 and 34 meV.", "Electrons, at X: the conductivity mass is 0.58, and α uses ⟨√m⟩² = 0.63. Summed over the polar modes, α is 0.21, and with a mean phonon of 32 meV the length √(ħ/2mω) is 13.8 Å. The polaron is bound by 6.7 meV, and its mass is 0.61. By direction and band, the masses run from about 0.44 to 1.4 or more, so one mass stands for them only roughly.", "Holes, at Γ: the conductivity mass is 1.2, and α uses ⟨√m⟩² = 1.3, over 3 bands. Summed over the polar modes, α is 0.30, and with a mean phonon of 32 meV the length √(ħ/2mω) is 9.7 Å. The polaron is bound by 9.5 meV, and its mass is 1.2. With the band's anisotropy, the coupling is taken to add to the polaron's mass as α = 0.34 would in a round band. By direction and band, the masses run from about 0.25 to 6.3 or more, so one mass stands for them only roughly.", "With so narrow a calculated gap, ε∞ and a light band's mass can be far off, and the polarons' values with them."]}, "run_times": {"this_property": ["r²SCAN DFPT Γ-point phonons, permittivity and Born charges with their ground state (3 atoms, 7×7×7 k-mesh, 8×8×8 k-mesh for the field's response in a reduced basis): 53 s on 4 vCPUs (AMD EPYC).", "r²SCAN single point with band energies, 2 runs (3 atoms, 6×6×6 k-mesh): 4 s (bands at 56 k-points) and 4 s (bands at 49 k-points) on 4 vCPUs (AMD EPYC).", "Together these used 4.1 vCPU-minutes."]}}